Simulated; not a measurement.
{"formula": "FeNi5Pt6", "space_group": "Cmmm", "property": "magnetocrystalline anisotropy and orbital moments", "method": {"name": "r²SCAN with spin–orbit coupling, in the projected form, by second variation, summed by tetrahedra", "program": "dft", "known_error": "On 20 ferromagnetic metals in our tests, given their measured structures and orders, it had the measured easy direction for 16 and the anisotropy constant within a factor of two for 10, but another order can reverse its sign. r²SCAN has no unique form for spins that can tilt. On 60 random magnets with small cells, in the DFT code but with smearing, older PAW data and coarser k-meshes, the spin–orbit part in its multicollinear form, which we trust less, differed from the projected form's by a median of 21%, and had the other sign for 6. In the projected form, second variation came within 10% of self-consistent runs for 56 of the 58 of those that had both."}, "notes": ["The anisotropy field is 2K/M, the magnetic hardness is √(K/μ₀M²), and the bound on the energy product is for a coercivity as large as that field.", "The anisotropy is for 0 K, and includes the dipolar energy. We haven't tested the orbital moments against measurements.", "An element's sites are numbered as they come in the structure.", "The remaining notes are on the crystal's structure and ground state.", "r²SCAN can give a metal moments that are too large, or that the real one lacks, and can choose the wrong order."], "caution": "Some of these results are doubtful; see the notes after them.", "structure": {"cell": {"a": 3.832, "b": 11.5, "c": 7.216}, "sites": [["Fe", "2a", 0, 0, 0], ["Ni", "2d", 0, 0, 0.5], ["Ni", "4i", 0, 0.3338, 0], ["Ni", "4j", 0, 0.3368, 0.5], ["Pt", "4l", 0, 0.5, 0.2477], ["Pt", "8n", 0, 0.1674, 0.2503]], "relaxed_in": "r²SCAN", "starting_structure": "a calculated one from the Open Quantum Materials Database"}, "values": {"anisotropy_constant_MJ_per_m3": 0.74, "anisotropy_energy_meV_per_magnetic_atom": 0.12, "easy_axis": "a", "hard_axis": "b", "direction_is_clear_of_the_k_point_error": true, "anisotropy_field_T": 2.5, "magnetic_hardness_parameter": 1.29, "bound_on_the_energy_product_kJ_per_m3": 112, "spin_magnetisation_T": 0.75, "orbital_moments_μB": {"spins along a": {"Fe": 0.074, "Ni1": 0.022, "Ni2": 0.002, "Ni3": 0.031, "Pt1": 0.11, "Pt2": 0.104}, "spins along c": {"Fe": 0.073, "Ni1": 0.074, "Ni2": 0.023, "Ni3": 0.072, "Pt1": 0.084, "Pt2": 0.085}}}, "ground_state": {"method": "r²SCAN", "program": "dft", "energy_above_hull_meV_per_atom": 0, "magnetic_order": "ferromagnetic"}, "notes_on_the_results": {"notes": ["Spin–orbit coupling is added to the collinear state by second variation. In r²SCAN the spin moments within atomic spheres are Fe 3.42, Ni1 0.99, Ni2 0.99, Ni3 1.01, Pt1 0.39, Pt2 0.39 μB. The magnetic atoms are taken to be those of Fe, Ni1, Ni2 and Ni3.", "The easiest direction is a. Spins along c cost 0.123 meV per magnetic atom more, and along b, the hardest, 0.352. The barrier between the first two is K = 0.74 MJ/m³, to within about 0.22 from the k-points and how they are summed.", "In meV per magnetic atom, the energy along c less that along a is made of +0.043 from spin–orbit coupling in second variation with smearing, +0.073 from removing the smearing and +0.006 from the dipolar fields between the atoms (without a sample's shape). Half the change in each element's spin–orbit energy is Fe +0.081, Ni −0.345, Pt +0.288. That splits what two elements cause together equally between them, and would add up to the first part if second order were exact. The shares leave out what removing the smearing adds, so they are at best a rough guide to which element causes the anisotropy.", "Orbital moments are means over a site's atoms, projected on orthogonalised (Löwdin) atomic orbitals, in second variation, and positive where parallel to the atom's spin.", "The elements' parts nearly cancel, so second variation may be far off a self-consistent result.", "The dipolar part is summed over the spin density of the run without spin–orbit coupling. It leaves out each atom's field on itself, taking an atom to be all the points that lie nearest to it.", "In its projected form, r²SCAN sees the spin density only along the direction that is being tested, so a tilt of the spins away from that direction has no exchange field.", "By the DFT code's own check, the state without spin–orbit coupling may be unstable. No lower one was sought, and it could have another anisotropy.", "The finest k-mesh has 8,100 points. The directions' energies are summed on it by tetrahedra, which have no smearing but converge more slowly with the k-mesh. The density, the spin and orbital moments and the elements' shares have a Gaussian smearing of 0.1 eV. The PAW data and the cutoff, of 627 eV, are the defaults of the DFT code."]}, "run_times": {"this_property": ["r²SCAN single point (12 atoms, 300 k-points, spin-polarised): 37 s on 8 vCPUs (Intel Xeon).", "NumPy and SciPy, dipolar sum over the spin density: 6 s on 8 vCPUs (Intel Xeon).", "r²SCAN single point with force-theorem magnetic anisotropy, continued from the converged state, 2 runs (12 atoms, 300 k-points, spin-polarised): 6.6 min (2,400-point k-mesh for the non-self-consistent bands) and 13 min (8,100-point k-mesh for the non-self-consistent bands) on 8 vCPUs (Intel Xeon).", "Together these used 2.7 vCPU-hours."]}}